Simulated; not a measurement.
{"formula": "Cs2HAsO4·2H2O", "space_group": "P2_1/c", "property": "lattice thermal conductivity", "of": {"temperature_K": 600}, "method": {"name": "the phonons' Boltzmann equation with three-phonon, four-phonon and isotope scattering, and wave-like tunnelling between branches, on forces from r²SCAN", "program": "The DFT code, phono3py 4.13 and FourPhonon 1.3, with our own scripts for the force constants", "known_error": "In our tests near 300 K, some in PBEsol, crystals that were too anharmonic for this method or had imaginary modes came out at 0.3 to 4 times the measured value."}, "notes": ["An element's sites are numbered in the order in which the structure lists them.", "Wavevectors q are in the reciprocal axes of the conventional cell.", "The remaining notes are on the crystal's structure and ground state.", "The gap in r²SCAN is typically 20 to 30% too narrow, by our tests."], "caution": "Some of these results are doubtful; see the notes after them.", "values": {"conductivity_W_per_m_K": null}, "structure": {"cell": {"a": 7.787, "b": 14.315, "c": 8.196, "beta": 118.1}, "sites": [["Cs", "4e", 0.2409, 0.2322, 0.2448], ["Cs", "4e", 0.2491, 0.5803, 0.7528], ["H", "4e", 0.1481, 0.0791, 0.454], ["H", "4e", 0.1829, 0.0264, 0.8792], ["H", "4e", 0.2758, 0.7359, 0.4866], ["H", "4e", 0.3212, 0.0287, 0.6223], ["H", "4e", 0.3544, 0.0772, 0.0488], ["As", "4e", 0.2463, 0.6405, 0.2398], ["O", "4e", 0.0744, 0.5763, 0.2558], ["O", "4e", 0.1481, 0.7174, 0.0647], ["O", "4e", 0.2167, 0.0831, 0.9562], ["O", "4e", 0.2856, 0.0861, 0.5472], ["O", "4e", 0.3672, 0.7058, 0.4452], ["O", "4e", 0.4247, 0.5768, 0.2355]], "relaxed_in": "r²SCAN", "starting_structure": "a measured one from the Crystallography Open Database"}, "ground_state": {"method": "r²SCAN", "program": "dft", "energy_above_hull_meV_per_atom": 0, "magnetic_order": "none"}, "notes_on_the_results": {"notes": ["The conductivity isn't settled, since at 600 K the calculated widths of its phonons are on average 53.2% of their frequencies, counting none as over 100%, and we trust this perturbation theory only up to 8%. Without four-phonon scattering, whose calculated rates are unsure once they are so high, the mean width would be 11.8%. The fitted force constants give no imaginary phonon.", "The solution itself came to 1.79 W/(m K), as a mean over directions. That and the figures below may be far off, and count as no values. In our tests, crystals that were too anharmonic mostly came out at 0.4 to 0.9 times their measured conductivities, but CuI at 4 times. The force constants were fitted to the forces in 70 randomly displaced supercells, with Born charges found by perturbation theory with r²SCAN.", "By direction, the solution came to 1.91 W/(m K) along a, 1.68 along b and 1.42 along c, and its principal values are 1.37, 1.68 and 2.32. The lowest lies 13° from c.", "The heat capacity is 2.19 MJ/(m³ K). In displacements as large as classical thermal motion's, the cubic forces are 29% of the harmonic ones. The strongest bonds set that figure, which says little of a loosely held atom. Over all the modes, most of which carry little heat, the phonons' widths are on average 53.2% of their frequencies, and would be 11.8% without four-phonon scattering. Four-phonon collisions make 53% of the scattering of those that carry the heat.", "Half of the heat is carried by phonons below 26 cm⁻¹, and nine tenths below 326, in a spectrum that reaches 3409 and whose widest gap runs from 1680 to 2683. Half is carried by free paths of over 1.5 nm, in modes that hold 0.48% of the heat capacity. Half is carried by phonons that are faster than 1.3 km/s, and half by those that live longer than 1.1 ps. These medians follow whichever modes still carry the heat, so more scattering can raise them.", "By frequency, in steps of 50 cm⁻¹ from zero, the shares of the heat are 75, 7, 2, 3, 1, 1, 3 and 2%, with 5% above 400. By branch, counted from the lowest at each wavevector, the first 6 carry 28, 24, 8, 3, 2 and 1%, and the other 162 together 35%.", "These are the 8 modes with the largest shares of the heat on this mesh of 75 wavevectors, each with its number of equivalent wavevectors, its frequency, speed and lifetime, and their joint share: branch 2 at q = (1/5, 1/3, −1/5), ×4, 19 cm⁻¹, 2.2 km/s, 1.3 ps, 5.7%; branch 1 at q = (1/5, 0, −1/5), ×2, 16 cm⁻¹, 2.4 km/s, 1.8 ps, 5.4%; branch 3 at q = (0, 0, 1/5), ×2, 28 cm⁻¹, 3.0 km/s, 1.1 ps, 5.1%; branch 7 at q = (1/5, 1/3, 0), ×4, 39 cm⁻¹, 2.1 km/s, 1.1 ps, 4.3%; branch 2 at q = (1/5, 0, 0), ×2, 13 cm⁻¹, 1.4 km/s, 3.5 ps, 3.6%; branch 1 at q = (0, 0, 1/5), ×2, 17 cm⁻¹, 1.8 km/s, 1.7 ps, 3.3%; branch 2 at q = (0, 0, 1/5), ×2, 17 cm⁻¹, 1.8 km/s, 1.7 ps, 3.3%; branch 1 at q = (1/5, 1/3, −1/5), ×4, 17 cm⁻¹, 1.2 km/s, 2.3 ps, 3.1%. The modes nearest Γ also stand for the longer waves that the mesh misses, so their shares, and those of the lowest frequencies, depend on the mesh. The four-phonon rates are sampled at random, so the lifetime and share of a mode that is scattered mostly that way can be far off.", "It would be 6% higher without four-phonon scattering, the same with one isotope of each element, and the same by relaxation times, which treat every collision as resisting the flow. Tunnelling between modes gives 97% of it, or 1.7 W/(m K), which is left out of the shares of the heat above. In grains of 100 nm, whose walls scatter every phonon, it is 1.79 W/(m K), or 100% as much. That includes 1.7 W/(m K) of tunnelling, which was calculated again with the walls' scattering added to the modes' widths. Of the heat in those grains, tunnelling aside, half is carried below 27 cm⁻¹ and nine tenths below 328, and the lowest three branches carry 59%. With tunnelling, the conductivity within such a grain is 1.91 W/(m K) along a, 1.68 along b and 1.42 along c. Tunnelling isn't calculated again for the mean values without four-phonon scattering and with one isotope of each element, but is held at 1.7 W/(m K).", "By the fitted force constants, the lowest optical mode at Γ is 24 cm⁻¹, moving the atoms mostly along a, with 58% of its kinetic energy on Cs (39% on Cs1 and 19% on Cs2), 23% on O and 19% on As; and the lowest mode of the waves that double the cell, at q = (0, 1/2, 0), is 15 cm⁻¹, moving the atoms mostly along a, with 61% of its kinetic energy on Cs (32% on Cs1 and 29% on Cs2), 21% on O and 17% on As. Under 40 cm⁻¹ the fit can be off by tens of cm⁻¹, and can hide a weak instability. A mode can be low because its atoms are heavy, so these shares needn't show which atom is held most loosely.", "At 600 K its phonons are strongly damped. Heat then also shifts their frequencies, which is left out, and can change the value by a third or more. The widths and the four-phonon share may be too high, and the conductivity too low, since the crystal has stiff bonds, with phonons up to 3409 cm⁻¹, and where such bonds swing, as in a molecular ion, this method can overstate four-phonon scattering. Hydrogen's zero-point motion is large, and its effect on the force constants is left out. In our test, r²SCAN gave LiH 1.5 times its measured conductivity, and NaH 3 times a pressed pellet's.", "A separate calculation of its harmonic spectrum, by frozen waves, found no imaginary mode at its own wavevectors."]}, "run_times": {"this_property": ["Drawing of randomly displaced supercells: 9 s on 4 vCPUs (AMD EPYC).", "r²SCAN single point, 74 runs: from 9 s (168 atoms, 1 k-point) to 43 s (280 atoms, 2 k-points) on 16 vCPUs, summing to 29 min.", "r²SCAN DFPT permittivity and Born charges with their ground state (56 atoms, 20 k-points, further k-points of its own for the field's response): 54 s on 16 vCPUs (AMD EPYC).", "phono3py and FourPhonon, phonon Boltzmann transport with three-phonon scattering and randomly sampled four-phonon processes, after a fit of force constants to given forces (56 atoms, 75 three-phonon q-points): 22 min on 32 vCPUs (AMD EPYC).", "Together these used 19 vCPU-hours."]}}